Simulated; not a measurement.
{"formula": "Ca5Pd6Ag", "space_group": "Immm", "property": "optical response and colour of a metal", "method": {"name": "r²SCAN", "program": "dft", "known_error": "In our tests on 21 metals, its reflectance near 633 nm missed the measured one by 4 percentage points in the median, but by 19 to 28 in copper, TiN and AuAl₂, and in an earlier test by 38 in VN."}, "notes": ["The spectrum is that of independent particles, without local fields or spin–orbit coupling. The free electrons' damping isn't calculated, but taken as 0.1 eV. The transitions between bands are smeared by 0.1 eV, and their lifetimes, which would smooth peaks and dips, are left out.", "A reflectance is a flat surface's at normal incidence, and the colour is that of its mirror reflection in daylight. They and ε are means over polarisations. The film is free-standing and has that mean ε, and the sunlight is AM1.5G. The sphere is far smaller than the wavelength, and a value for a range is a mean over photon energy. The dip is the lowest clear local minimum from 390 to 750 nm, and its place is only rough.", "The lowest plasmon is taken as the first energy at which ε₁ rises through zero with an ε₂ under 2, or under 5 if that zero is sharp. The strongest peak of energy loss can lie far higher. Over 8 eV ε₁ often grazes zero, so the plasmon can be many eV wide, and another zero could have counted. Its energy hasn't been tested against measurement."], "structure": {"cell": {"a": 4.764, "b": 7.091, "c": 14.39}, "sites": [["Ca", "2a", 0, 0, 0], ["Ca", "4i", 0, 0, 0.3463], ["Ca", "4j", 0.5, 0, 0.1724], ["Pd", "4h", 0, 0.2561, 0.5], ["Pd", "8l", 0, 0.2533, 0.1613], ["Ag", "2d", 0.5, 0, 0.5]], "relaxed_in": "r²SCAN", "starting_structure": "a calculated one from the Alexandria database"}, "values": {"unscreened_plasma_energy_of_free_electrons_eV": 4.52, "least_unscreened_plasma_energy_over_polarisations_eV": 4.31, "polarisation_of_plasmon_and_onset": "none, as they are those of the mean ε", "lowest_plasmon_eV": 9.54, "interband_onset_eV": null, "reflectance_percent": {"450 nm": 38, "550 nm": 60, "633 nm": 63, "650 nm": 64}, "permittivity_at_633_nm": {"ε1": -7.3, "ε2": 9.0}, "dip_in_reflectance": {"wavelength_nm": 460, "reflectance_percent": 38}, "interband_ε2": {"0.5 eV": 57, "0.75 eV": 43, "1 eV": 27, "1.25 eV": 18, "1.5 eV": 11, "2 eV": 8.6, "3 eV": 7.3, "5 eV": 4.2}, "plasmonic_quality_−ε1/ε2_at_633_nm": 0.81, "colour_CIELAB": {"L*": 81, "a*": -2, "b*": 19, "C*": 19}, "sunlight_absorbed_by_an_opaque_piece_percent": 34, "daylight_through_a_10_nm_film_percent": 48, "width_of_hyperbolic_range_eV": 0.0, "absorption_of_a_small_sphere_in_water_um2_per_um3": {"400 to 700 nm": 34, "700 to 1350 nm": 5.7}, "mean_interband_ε2_from_800_to_2500_nm": 29}, "ground_state": {"method": "r²SCAN", "program": "dft", "energy_above_hull_meV_per_atom": 87, "magnetic_order": "none"}, "notes_on_the_results": {"notes": ["The free electrons' plasma energy is 4.52 eV (4.6 along a, 4.6 along b and 4.3 along c). The mean ε₁ first rises through zero at 4.25 eV, but with an ε₂ of 4.4 that is too damped to count as a plasmon. With such a loss a zero counts only if its width is under a fifth of its energy, and this one's width is more than that energy. The lowest zero that is sharp, or has little loss, is the plasmon at 9.54 eV.", "Up to 8 eV, the mean ε₂ of the transitions between bands has local peaks of 7.5 at 2.9 eV and 5.2 at 6.2 eV. It is already over 1 at 0.3 eV, the lowest energy that is looked at, so no onset is given. A clear window, in which it stays under 1 just above the plasmon, is looked for only where the plasmon lies under 5 eV.", "At 633 nm, depending on the polarisation, it reflects 64% along a, 60% along b and 64% along c, a contrast of 5 points by the unrounded values.", "Between 0.5 and 5 eV, a small sphere of it in water absorbs with its most prominent peak at 2.44 eV, where its cross-section for each volume is 50 μm² per μm³ and ε is −3.0 + 4.7i for the polarisation that absorbs most. By 5 eV that cross-section has risen further, to 61. The sphere's plasmon needs ε₁ near −3.5 and a small ε₂.", "From 6.14 eV to 6.49 eV, ε₁ is negative for one polarisation and positive for another, and that is the widest of several such stretches. But to count as hyperbolic it has to be larger in size than ε₂ in both, and no such range is 0.05 eV wide. Within that stretch it comes nearest at 6.40 eV, where ε is −0.30 + 5.2i along a, −0.38 + 4.9i along b and 0.46 + 5.2i along c."]}, "run_times": {"this_property": ["r²SCAN single point with independent-particle optics (12 atoms, 243 k-points, 216 bands, k·p interpolation between the k-points): 2.9 min on 4 vCPUs (AMD EPYC)."]}}